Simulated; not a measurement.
{"formula": "CuFeS2", "space_group": "I-42d", "property": "the optical frequencies, with the atoms that move in each", "method": {"name": "lattice dynamics at Γ, starting from the crystal as relaxed in LDA", "program": "our DFT code", "run_in": "LDA", "as_run": ["Our DFT code calculated the vibrations at Γ by perturbation theory in LDA, for the relaxed crystal, in its magnetic order."], "in_general": "The harmonic frequencies at the zone centre of the primitive cell are calculated in the ground state's own method and magnetic order, for a metal or an insulator. They leave out the longitudinal shift, anharmonicity and the rest of the zone, so they can't show that a crystal is stable. Against 15 or more crystals' measurements, r²SCAN's and HSE06's highest frequency was typically 2 or 3% off, more if soft. Our DFT code gives the force constants, or VASP the forces on displaced atoms, from which our own scripts take them. The scripts impose the crystal's symmetry and the acoustic sum rule, and find the modes.", "caveats": ["The ground state's runs didn't search the filling of the open d or f shell, so a state of lower energy, perhaps with a gap, may have been missed."]}, "notes": ["Our DFT code calculated the vibrations at Γ by perturbation theory in LDA, for the relaxed crystal, in its magnetic order."], "values": {"lowest_optical_vibration_at_Γ_in_cm⁻¹": 65, "highest_vibration_at_Γ_without_the_longitudinal_shift_in_cm⁻¹": 427}, "structure": {"cell": {"a": 5.035, "c": 10.024}, "sites": [["Cu", "4a", 0, 0, 0], ["Fe", "4b", 0, 0, 0.5], ["S", "8d", 0.2659, 0.25, 0.125]], "relaxed_in": "LDA", "starting_structure": "a measured one from the Crystallography Open Database"}, "notes_on_the_results": {"notes": ["Optical vibrations at Γ in cm⁻¹, each with the element that has the largest share of its kinetic energy: 65 (48% Cu), 71 (×2, 58% Cu), 77 (41% Cu), 94 (×2, 42% Fe), 205 (×2, 49% Cu), 208 (50% Cu), 292 (100% S), 298 (74% S), 299 (×2, 74% S), 308 (100% S), 346 (×2, 60% S), 353 (100% S), 364 (64% S), 417 (×2, 65% S), 427 (67% S).", "Each element's frequency in cm⁻¹, if one of its atoms moved in every primitive cell, all in step, with the other atoms held, as a root mean square over sites and directions: Cu 162, Fe 252 and S 303. The root mean square of all the frequencies at Γ, with the three acoustic ones as zero, is 261 cm⁻¹."]}, "run_times": {"this_calculation": ["Our DFT code, LDA DFPT Γ-point phonons with their ground state (8 atoms, 800 k-points, spin-polarised): 13 min on 16 vCPUs (AMD EPYC)."]}}